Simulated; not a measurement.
{"formula": "Tl4ScPu3S8", "space_group": "R-3m", "property": "magnetic ordering temperature, exchange couplings and magnons", "method": {"name": "r²SCAN+rVV10 fit to collinear orders' energies, with a classical Monte Carlo", "program": "The DFT code and UppASD 6.0.2", "known_error": "Our tests had too few crystals with such spins to give its error."}, "notes": ["The couplings are from the energies of collinear orders, with the relaxed crystal held. 11 runs were made, in cells of up to 32 atoms. The k-meshes have 24 to 64 points.", "The Curie–Weiss temperature is much rougher than an ordering temperature, and can have the wrong sign where couplings compete.", "With the same couplings, quantum spins S would have mean-field and Curie–Weiss temperatures (S + 1)/S times as large as these classical ones.", "The remaining notes are on the crystal's structure and ground state.", "A partly filled 5f shell has several states in r²SCAN, and a calculation can end in one that is up to 0.1 eV per atom above the lowest, with another gap and another ranking of the magnetic orders.", "r²SCAN puts the filled 5f levels of plutonium too high and the empty ones too low, so the real gap may be much wider than r²SCAN's.", "r²SCAN+rVV10 can choose the wrong magnetic order, or give one to a crystal that really has none."], "caution": "Some of these results are doubtful; see the notes after them.", "values": {"neel_temperature_K": null}, "structure": {"cell": {"a": 8.038, "c": 22.194}, "sites": [["Tl", "3a", 0, 0, 0], ["Tl", "9e", 0.5, 0, 0], ["Sc", "3b", 0, 0, 0.5], ["Pu", "9d", 0.5, 0, 0.5], ["S", "6c", 0, 0, 0.2348], ["S", "18h", 0.1585, 0.8415, 0.5655]], "relaxed_in": "r²SCAN+rVV10", "starting_structure": "a calculated one from the Alexandria database"}, "ground_state": {"method": "r²SCAN+rVV10", "program": "dft", "energy_above_hull_meV_per_atom": 7, "magnetic_order": "antiferromagnetic"}, "notes_on_the_results": {"notes": ["Because of the f moments of Pu, none of the figures below is given as a value.", "They are fitted to E = −Σ J e·e over pairs of unit vectors, so a positive J favours parallel spins. There are 5 couplings, out to 8.0 Å, which take in those of longer bonds. Of the couplings, 3 are too small to tell from none, and taken as none. The fit misses the energies by 0.42 meV per spin, where those energies span 26 meV per spin. So large a misfit could hide weak couplings that matter, so the results are rough. The spins are Pu 5.0 μB, by the orders' net moments. Spin–orbit coupling is left out, and the functional describes the f moments of Pu badly, so what follows may be far from the truth.", "The chief couplings in meV, each with the first atom's number of such neighbours: Pu–Pu +8.9 (4 at 4.02 Å), +0.7 (4 at 8.04 Å).", "All of one atom's couplings add up to: Pu +38.6 meV.", "In the model this order is stable against every small turn, so no spiral, canting or other order lies lower.", "In a classical Monte Carlo (UppASD) it orders at 66 K, against 149 K in mean field. In one direction its order has next to no stiffness, since its layers or chains are hardly coupled or since couplings cancel, and a lone layer or chain of such spins never quite orders. So the Monte Carlo's figure is only an estimate: the temperature at which the order spreads across the finite sample that was simulated, or across one of its layers. Whether and where the real crystal orders would depend on its anisotropy and on quantum fluctuations, which are left out. The Curie–Weiss temperature is +149 K for these classical spins.", "Magnons, by UppASD's linear spin-wave theory without anisotropy: their band is 23 meV wide, and a softer mode lies below the long waves, so no speed is given for them.", "The remaining notes are on the crystal's structure and ground state.", "The ground state's moments on plutonium are the spins alone, without the orbital moments that spin–orbit coupling brings. The real moments on plutonium, and their order, may be quite different, or they may vanish.", "The ground state's band edges weren't searched for again with spin–orbit coupling, so its gap with that may be too wide."]}, "run_times": {"this_property": ["r²SCAN+rVV10 single point, 11 runs (spin-polarised): from 38 s (16 atoms, 4×4×4 k-mesh) to 6.6 min (32 atoms, 24 k-points) on 16 vCPUs, summing to 36 min.", "UppASD, classical Heisenberg Monte Carlo temperature scan with the model's ground state and spin waves (6 spins and 24 couplings per cell, supercells of some thousands of spins): 29 s on 16 vCPUs (Intel Xeon).", "Together these used 9.8 vCPU-hours."]}}